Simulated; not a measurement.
{"formula": "Mn4Nb2O9", "space_group": "P-3c1", "property": "relaxed structure and ground state", "method": {"name": "PBEsol", "program": "dft", "in_general": "The crystal is relaxed with density functional theory in a plane-wave PAW code, using PBEsol, a GGA functional, with spin. DFT starts from a learned potential's guess (PET-MAD or PET-OMat) where that lies near the starting structure, and from the starting structure too where the guess goes far. A few collinear magnetic orders are tried wherever a moment survives, and the relaxation keeps the starting symmetry unless such an order lowers it. All this is at 0 K, for perfectly ordered crystals, without zero-point energy, spin–orbit coupling, a Hubbard U or long-range dispersion forces."}, "values": {"volume_Å3_per_atom": 11.16, "density_g_per_cm3": 5.45, "formation_energy_eV_per_atom": -1.979, "band_gap_eV": 1.19, "least_direct_gap_eV": 1.22, "magnetic_order": "antiferromagnetic", "net_spin_moment_μB_per_formula_unit": 0.0, "largest_atomic_spin_moment_μB": 3.84}, "structure": {"cell": {"a": 5.21, "c": 14.248}, "sites": [["Mn", "4d", "1/3", "2/3", 0.0161], ["Mn", "4d", "1/3", "2/3", 0.3024], ["Nb", "4c", 0, 0, 0.1421], ["O", "6f", 0.2848, 0, 0.25], ["O", "12g", 0.0223, 0.3416, 0.9154]], "relaxed_in": "PBEsol", "starting_structure": "a measured one from the Crystallography Open Database", "before_relaxation": {"space_group": "P-3c1", "cell": {"a": 5.329, "c": 14.315}, "sites": [["Mn", "4d", "1/3", "2/3", 0.019], ["Mn", "4d", "1/3", "2/3", 0.3034], ["Nb", "4c", 0, 0, 0.1426], ["O", "6f", 0.276, 0, 0.25], ["O", "12g", 0.028, 0.336, 0.914]]}}, "measured": ["Measured at an unlisted temperature: a = 5.329 Å and c = 14.315 Å (Rohweder and Müller-Buschbaum, Journal of the Less Common Metals, 1988; COD 2002395). The relaxed volume is 4.9% smaller. In the measured cell, the relaxed fractional coordinates put every atom within 0.06 Å of its measured place."], "notes_on_the_results": {"notes": ["Relaxed Mn₄Nb₂O₉: space group P-3c1, 30 atoms in the primitive cell, 11.16 Å³ per atom, 5.45 g/cm³", "Neighbours: Mn1 has 6 O (3 at 2.08 and 3 at 2.19 Å) [MnO₆ octahedron, angles 82 to 100°]. Mn2 has 6 O (3 at 2.02 and 3 at 2.31 Å) [MnO₆ octahedron, uneven bonds, angles 77 to 107°]. Nb has 6 O (3 at 1.91 and 3 at 2.14 Å) [NbO₆ octahedron, uneven bonds, angles 74 to 103°]. O1 has 2 Mn at 2.02 Å and 2 Nb at 2.14 Å. O2 has 1 Nb at 1.91 Å and 3 Mn (1 at 2.08, 1 at 2.19 and 1 at 2.31 Å). The shortest Mn–Mn distance is 3.04 Å, Nb–Nb 3.07 Å and Mn–Nb 3.11 Å.", "Formation energy: −1.979 eV per atom, from α-Mn (space group I-43m, taken as ferrimagnetic, unlike the real metal), bcc Nb (space group Im-3m) and O₂ molecules.", "Magnetism: antiferromagnetic, with no net moment. Spins are opposed in all of the Mn1–Mn1 pairs at 3.04 Å and in none of the Mn1–Mn2 pairs at 3.04 Å. The spins form alternating (100) layers, 1.5 to 3.0 Å apart. The moments within atomic spheres, whose radii are about 0.4 of each atom's shortest bond and so grow with it, are Mn1 ±3.84, Mn2 ±3.78, Nb ±0.03 μB.", "This is the lowest state found from 52 collinear starts. On the structure relaxed from parallel spins, rougher runs with fewer k-points give the states these energies in meV per Mn, by the share of pairs that are opposed: this order (none of Mn1–Mn2 at 3.05 Å, all of Mn1–Mn1 at 3.09 Å and all of Mn2–Mn2 at 6.34 Å), −136; half of Mn1–Mn2 at 3.05 Å, all of Mn1–Mn1 at 3.09 Å and all of Mn2–Mn2 at 6.34 Å, −125; half of Mn1–Mn2 at 3.05 Å, all of Mn1–Mn1 at 3.09 Å and none of Mn2–Mn2 at 6.34 Å, −124; all of Mn1–Mn2 at 3.05 Å, all of Mn1–Mn1 at 3.09 Å and all of Mn2–Mn2 at 6.34 Å, −113; parallel, 0. With each relaxed and with the full k-points, this state lies 151 meV per Mn below parallel spins. The list leaves out further states, from −116 up.", "Band gap (PBEsol): 1.19 eV, indirect, from Γ to M. The least direct gap is 1.22 eV, at M."]}, "run_times": {"this_calculation": ["The learned potential PET-OMat, first guess at the structure, which DFT may not use (30 atoms): 15 s on 4 vCPUs (Intel Xeon).", "PBEsol single point, 46 runs (30 atoms, spin-polarised): from 9 s to 35 s (both of those: 50 k-points, light settings) on 4 vCPUs, summing to 15 min.", "PBEsol single point, 11 runs (spin-polarised): from 11 s to 23 s (both of those: 30 atoms, 144 k-points) on 16 vCPUs, summing to 3.1 min.", "PBEsol relaxation, 2 runs (30 atoms, spin-polarised): 10 s (36 k-points, 6 steps) and 11 s (72 k-points, 7 steps) on 16 vCPUs (AMD EPYC).", "PBEsol single point with band energies, 2 runs (30 atoms, 144 k-points, spin-polarised): 13 s (bands at 11 k-points) and 23 s (bands at 48 k-points) on 16 vCPUs (AMD EPYC).", "Together these used 2.1 vCPU-hours."]}}